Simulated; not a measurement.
{"series": "dissociative adsorption, as the crystal changes (reaction: PH₃(g) → PH₂* + H*; face: (001)-2×1; cover of the other sites: none; strain: that of growth on Si; at the two atoms of one dimer (bare Si and bare Ge))", "what_changes": "the crystal", "about": "These values are gathered from the members' own records, and the series may have further members that aren't given here. A pair of members is compared in the methods that have both. The methods disagree on it if two put it in opposite orders, each by more than any stated margin, and it's otherwise too close to tell if one is within that margin. Signs are counted likewise. A percentage is null where the mean size is within the margin. Agreement between methods doesn't show that they're right.", "quantities": [{"quantity": "the barrier from the lowest earlier minimum on the surface to the saddle, in eV", "methods_and_checks": ["Plane-wave PAW DFT on slabs in the DFT code, with no zero-point terms. A learned potential proposed the structures, r²SCAN+rVV10 converged them, and any other method is a single point on those. This sort of step missed our check against measurements. Against 3 measured activation energies of hydrides' and HCl's sticking on Si(001) and Ge(001), with zero-point terms added and the lowest of our mechanisms for each, r²SCAN+rVV10 was off by 0.33 eV on average (98% of their mean size), and too low in each. On the same structures the error was 0.26 eV (77%) in HSE06-D3(BJ), 0.21 eV (62%) in rev-vdW-DF2, 0.19 eV (57%) in RPBE. An apparent activation energy of sticking is only a rough measure of the saddle's energy from the gas. RPBE has no dispersion term, so can put a state that dispersion binds, as it does a large adsorbed molecule, far too high. The methods' agreement is therefore also counted without it."], "members": [{"member": "Si", "r²SCAN+rVV10": 0.87, "HSE06-D3(BJ)": 1.0, "rev-vdW-DF2": 0.89, "RPBE": 0.87}, {"member": "Si₀.₅Ge₀.₅", "r²SCAN+rVV10": 0.86, "HSE06-D3(BJ)": 0.97, "rev-vdW-DF2": 0.87, "RPBE": 0.87}, {"member": "Si₀.₇₅Ge₀.₂₅", "r²SCAN+rVV10": 0.88, "HSE06-D3(BJ)": 1.0, "rev-vdW-DF2": 0.88, "RPBE": 0.87}], "agreement": {"margin": 0.03, "all methods but RPBE": {"on_each_member's_sign": {"agree": 3, "disagree": 0}, "on_each_pair's_order": {"agree": 0, "disagree": 0, "too_close_to_tell": 3}}, "all methods": {"on_each_member's_sign": {"agree": 3, "disagree": 0}, "on_each_pair's_order": {"agree": 0, "disagree": 0, "too_close_to_tell": 3}}, "HSE06-D3(BJ) against r²SCAN+rVV10": {"on_each_member's_sign": {"agree": 3, "disagree": 0}, "on_each_pair's_order": {"agree": 0, "disagree": 0, "too_close_to_tell": 3}, "mean_difference": 0.12, "mean_absolute_difference_as_percent_of_the_mean_size": 13.8, "mean_absolute_difference_in_changes_between_members_as_percent_of_their_mean_size": null}, "rev-vdW-DF2 against r²SCAN+rVV10": {"on_each_member's_sign": {"agree": 3, "disagree": 0}, "on_each_pair's_order": {"agree": 0, "disagree": 0, "too_close_to_tell": 3}, "mean_difference": 0.01, "mean_absolute_difference_as_percent_of_the_mean_size": 1.1, "mean_absolute_difference_in_changes_between_members_as_percent_of_their_mean_size": null}, "RPBE against r²SCAN+rVV10": {"on_each_member's_sign": {"agree": 3, "disagree": 0}, "on_each_pair's_order": {"agree": 0, "disagree": 0, "too_close_to_tell": 3}, "mean_difference": 0.0, "mean_absolute_difference_as_percent_of_the_mean_size": 0.8, "mean_absolute_difference_in_changes_between_members_as_percent_of_their_mean_size": null}}}, {"quantity": "the largest rise on the whole way from the reactants to the products, any desorption included, in eV", "methods_and_checks": ["Plane-wave PAW DFT on slabs in the DFT code, with no zero-point terms. A learned potential proposed the structures, r²SCAN+rVV10 converged them, and any other method is a single point on those. This sort of step missed our check against measurements. Against 3 measured activation energies of hydrides' and HCl's sticking on Si(001) and Ge(001), with zero-point terms added and the lowest of our mechanisms for each, r²SCAN+rVV10 was off by 0.33 eV on average (98% of their mean size), and too low in each. On the same structures the error was 0.26 eV (77%) in HSE06-D3(BJ), 0.21 eV (62%) in rev-vdW-DF2, 0.19 eV (57%) in RPBE. An apparent activation energy of sticking is only a rough measure of the saddle's energy from the gas. RPBE has no dispersion term, so can put a state that dispersion binds, as it does a large adsorbed molecule, far too high. The methods' agreement is therefore also counted without it."], "members": [{"member": "Si", "r²SCAN+rVV10": 0.87, "HSE06-D3(BJ)": 1.0, "rev-vdW-DF2": 0.89, "RPBE": 0.87}, {"member": "Si₀.₅Ge₀.₅", "r²SCAN+rVV10": 0.86, "HSE06-D3(BJ)": 0.97, "rev-vdW-DF2": 0.87, "RPBE": 0.87}, {"member": "Si₀.₇₅Ge₀.₂₅", "r²SCAN+rVV10": 0.88, "HSE06-D3(BJ)": 1.0, "rev-vdW-DF2": 0.88, "RPBE": 0.87}], "agreement": {"margin": 0.03, "all methods but RPBE": {"on_each_member's_sign": {"agree": 3, "disagree": 0}, "on_each_pair's_order": {"agree": 0, "disagree": 0, "too_close_to_tell": 3}}, "all methods": {"on_each_member's_sign": {"agree": 3, "disagree": 0}, "on_each_pair's_order": {"agree": 0, "disagree": 0, "too_close_to_tell": 3}}, "HSE06-D3(BJ) against r²SCAN+rVV10": {"on_each_member's_sign": {"agree": 3, "disagree": 0}, "on_each_pair's_order": {"agree": 0, "disagree": 0, "too_close_to_tell": 3}, "mean_difference": 0.12, "mean_absolute_difference_as_percent_of_the_mean_size": 13.8, "mean_absolute_difference_in_changes_between_members_as_percent_of_their_mean_size": null}, "rev-vdW-DF2 against r²SCAN+rVV10": {"on_each_member's_sign": {"agree": 3, "disagree": 0}, "on_each_pair's_order": {"agree": 0, "disagree": 0, "too_close_to_tell": 3}, "mean_difference": 0.01, "mean_absolute_difference_as_percent_of_the_mean_size": 1.1, "mean_absolute_difference_in_changes_between_members_as_percent_of_their_mean_size": null}, "RPBE against r²SCAN+rVV10": {"on_each_member's_sign": {"agree": 3, "disagree": 0}, "on_each_pair's_order": {"agree": 0, "disagree": 0, "too_close_to_tell": 3}, "mean_difference": 0.0, "mean_absolute_difference_as_percent_of_the_mean_size": 0.8, "mean_absolute_difference_in_changes_between_members_as_percent_of_their_mean_size": null}}}, {"quantity": "the saddle's energy from the gas, in eV", "methods_and_checks": ["Plane-wave PAW DFT on slabs in the DFT code, with no zero-point terms. A learned potential proposed the structures, r²SCAN+rVV10 converged them, and any other method is a single point on those. This sort of step missed our check against measurements. Against 3 measured activation energies of hydrides' and HCl's sticking on Si(001) and Ge(001), with zero-point terms added and the lowest of our mechanisms for each, r²SCAN+rVV10 was off by 0.33 eV on average (98% of their mean size), and too low in each. On the same structures the error was 0.26 eV (77%) in HSE06-D3(BJ), 0.21 eV (62%) in rev-vdW-DF2, 0.19 eV (57%) in RPBE. An apparent activation energy of sticking is only a rough measure of the saddle's energy from the gas. RPBE has no dispersion term, so can put a state that dispersion binds, as it does a large adsorbed molecule, far too high. The methods' agreement is therefore also counted without it."], "members": [{"member": "Si", "r²SCAN+rVV10": -0.49, "HSE06-D3(BJ)": -0.48, "rev-vdW-DF2": -0.31, "RPBE": 0.12}, {"member": "Si₀.₅Ge₀.₅", "r²SCAN+rVV10": -0.41, "HSE06-D3(BJ)": -0.4, "rev-vdW-DF2": -0.19, "RPBE": 0.23}, {"member": "Si₀.₇₅Ge₀.₂₅", "r²SCAN+rVV10": -0.43, "HSE06-D3(BJ)": -0.41, "rev-vdW-DF2": -0.23, "RPBE": 0.19}], "agreement": {"margin": 0.03, "all methods but RPBE": {"on_each_member's_sign": {"agree": 3, "disagree": 0}, "on_each_pair's_order": {"agree": 2, "disagree": 0, "too_close_to_tell": 1}}, "all methods": {"on_each_member's_sign": {"agree": 0, "disagree": 3}, "on_each_pair's_order": {"agree": 2, "disagree": 0, "too_close_to_tell": 1}}, "HSE06-D3(BJ) against r²SCAN+rVV10": {"on_each_member's_sign": {"agree": 3, "disagree": 0}, "on_each_pair's_order": {"agree": 2, "disagree": 0, "too_close_to_tell": 1}, "mean_difference": 0.0133, "mean_absolute_difference_as_percent_of_the_mean_size": 3.0, "mean_absolute_difference_in_changes_between_members_as_percent_of_their_mean_size": 12.5}, "rev-vdW-DF2 against r²SCAN+rVV10": {"on_each_member's_sign": {"agree": 3, "disagree": 0}, "on_each_pair's_order": {"agree": 2, "disagree": 0, "too_close_to_tell": 1}, "mean_difference": 0.2, "mean_absolute_difference_as_percent_of_the_mean_size": 45.1, "mean_absolute_difference_in_changes_between_members_as_percent_of_their_mean_size": 50.0}, "RPBE against r²SCAN+rVV10": {"on_each_member's_sign": {"agree": 0, "disagree": 3}, "on_each_pair's_order": {"agree": 2, "disagree": 0, "too_close_to_tell": 1}, "mean_difference": 0.623, "mean_absolute_difference_as_percent_of_the_mean_size": 140.6, "mean_absolute_difference_in_changes_between_members_as_percent_of_their_mean_size": 37.5}}}, {"quantity": "the adsorption energy, in eV", "methods_and_checks": ["Plane-wave PAW DFT on slabs in the DFT code, with no zero-point terms. A learned potential proposed the structures, r²SCAN+rVV10 converged them, and any other method is a single point on those. This sort of step missed our check against measurements. Against 3 measured activation energies of hydrides' and HCl's sticking on Si(001) and Ge(001), with zero-point terms added and the lowest of our mechanisms for each, r²SCAN+rVV10 was off by 0.33 eV on average (98% of their mean size), and too low in each. On the same structures the error was 0.26 eV (77%) in HSE06-D3(BJ), 0.21 eV (62%) in rev-vdW-DF2, 0.19 eV (57%) in RPBE. An apparent activation energy of sticking is only a rough measure of the saddle's energy from the gas. RPBE has no dispersion term, so can put a state that dispersion binds, as it does a large adsorbed molecule, far too high. The methods' agreement is therefore also counted without it."], "members": [{"member": "Si", "r²SCAN+rVV10": -1.36, "HSE06-D3(BJ)": -1.48, "rev-vdW-DF2": -1.19, "RPBE": -0.75}, {"member": "Si₀.₅Ge₀.₅", "r²SCAN+rVV10": -1.27, "HSE06-D3(BJ)": -1.37, "rev-vdW-DF2": -1.06, "RPBE": -0.64}, {"member": "Si₀.₇₅Ge₀.₂₅", "r²SCAN+rVV10": -1.3, "HSE06-D3(BJ)": -1.41, "rev-vdW-DF2": -1.11, "RPBE": -0.67}], "agreement": {"margin": 0.03, "all methods but RPBE": {"on_each_member's_sign": {"agree": 3, "disagree": 0}, "on_each_pair's_order": {"agree": 2, "disagree": 0, "too_close_to_tell": 1}}, "all methods": {"on_each_member's_sign": {"agree": 3, "disagree": 0}, "on_each_pair's_order": {"agree": 2, "disagree": 0, "too_close_to_tell": 1}}, "HSE06-D3(BJ) against r²SCAN+rVV10": {"on_each_member's_sign": {"agree": 3, "disagree": 0}, "on_each_pair's_order": {"agree": 2, "disagree": 0, "too_close_to_tell": 1}, "mean_difference": -0.11, "mean_absolute_difference_as_percent_of_the_mean_size": 8.4, "mean_absolute_difference_in_changes_between_members_as_percent_of_their_mean_size": 22.2}, "rev-vdW-DF2 against r²SCAN+rVV10": {"on_each_member's_sign": {"agree": 3, "disagree": 0}, "on_each_pair's_order": {"agree": 2, "disagree": 0, "too_close_to_tell": 1}, "mean_difference": 0.19, "mean_absolute_difference_as_percent_of_the_mean_size": 14.5, "mean_absolute_difference_in_changes_between_members_as_percent_of_their_mean_size": 44.4}, "RPBE against r²SCAN+rVV10": {"on_each_member's_sign": {"agree": 3, "disagree": 0}, "on_each_pair's_order": {"agree": 2, "disagree": 0, "too_close_to_tell": 1}, "mean_difference": 0.623, "mean_absolute_difference_as_percent_of_the_mean_size": 47.6, "mean_absolute_difference_in_changes_between_members_as_percent_of_their_mean_size": 22.2}}}, {"quantity": "the reaction energy, in eV", "methods_and_checks": ["Plane-wave PAW DFT on slabs in the DFT code, with no zero-point terms. A learned potential proposed the structures, r²SCAN+rVV10 converged them, and any other method is a single point on those. This sort of step missed our check against measurements. Against 3 measured activation energies of hydrides' and HCl's sticking on Si(001) and Ge(001), with zero-point terms added and the lowest of our mechanisms for each, r²SCAN+rVV10 was off by 0.33 eV on average (98% of their mean size), and too low in each. On the same structures the error was 0.26 eV (77%) in HSE06-D3(BJ), 0.21 eV (62%) in rev-vdW-DF2, 0.19 eV (57%) in RPBE. An apparent activation energy of sticking is only a rough measure of the saddle's energy from the gas. RPBE has no dispersion term, so can put a state that dispersion binds, as it does a large adsorbed molecule, far too high. The methods' agreement is therefore also counted without it."], "members": [{"member": "Si", "r²SCAN+rVV10": -1.95, "HSE06-D3(BJ)": -2.0, "rev-vdW-DF2": -1.65, "RPBE": -1.24}, {"member": "Si₀.₅Ge₀.₅", "r²SCAN+rVV10": -1.85, "HSE06-D3(BJ)": -1.89, "rev-vdW-DF2": -1.49, "RPBE": -1.11}, {"member": "Si₀.₇₅Ge₀.₂₅", "r²SCAN+rVV10": -1.89, "HSE06-D3(BJ)": -1.94, "rev-vdW-DF2": -1.58, "RPBE": -1.18}], "agreement": {"margin": 0.03, "all methods but RPBE": {"on_each_member's_sign": {"agree": 3, "disagree": 0}, "on_each_pair's_order": {"agree": 3, "disagree": 0}}, "all methods": {"on_each_member's_sign": {"agree": 3, "disagree": 0}, "on_each_pair's_order": {"agree": 3, "disagree": 0}}, "HSE06-D3(BJ) against r²SCAN+rVV10": {"on_each_member's_sign": {"agree": 3, "disagree": 0}, "on_each_pair's_order": {"agree": 3, "disagree": 0}, "mean_difference": -0.0467, "mean_absolute_difference_as_percent_of_the_mean_size": 2.5, "mean_absolute_difference_in_changes_between_members_as_percent_of_their_mean_size": 10.0}, "rev-vdW-DF2 against r²SCAN+rVV10": {"on_each_member's_sign": {"agree": 3, "disagree": 0}, "on_each_pair's_order": {"agree": 3, "disagree": 0}, "mean_difference": 0.323, "mean_absolute_difference_as_percent_of_the_mean_size": 17.0, "mean_absolute_difference_in_changes_between_members_as_percent_of_their_mean_size": 60.0}, "RPBE against r²SCAN+rVV10": {"on_each_member's_sign": {"agree": 3, "disagree": 0}, "on_each_pair's_order": {"agree": 3, "disagree": 0}, "mean_difference": 0.72, "mean_absolute_difference_as_percent_of_the_mean_size": 38.0, "mean_absolute_difference_in_changes_between_members_as_percent_of_their_mean_size": 30.0}}}]}